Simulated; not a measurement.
{"formula": "Ba2ZnPtO6", "space_group": "Fm-3m", "property": "magnetic ground state among collinear orders", "method": {"name": "r²SCAN", "program": "dft", "known_error": "On oxides and halides that come out as metals without a U in our tests, it told rightly whether a magnet has a net moment or is an antiferromagnet in 25 of 44, and gave moments to 32 of 38 that have no magnetic order. Its competing phases and elements may have used any of our builds. Put on one zero, their energies agreed within 0.13 meV per atom in nine of ten, but about one magnetic run in fifty ended in another state."}, "notes": ["The moments are spins alone, and a site's is that within a sphere whose radius is about 0.4 of its atom's shortest bond.", "The values with spin–orbit coupling rest on a further run, with no atom moved and the spins started along c. All the others leave it out.", "Without a U, r²SCAN can turn an insulating oxide or halide with moments into a metal.", "The magnetic orders were compared without spin–orbit coupling, which is strong on Pt, and can change which is lowest.", "r²SCAN can give a metal moments that are too large, or that the real one lacks, and can choose the wrong order."], "caution": "Some of these results are doubtful; see the notes after them.", "values": {"magnetic_order": "ferromagnetic", "kind_of_order_is_decided_in_this_method": true, "net_moment_μB_per_formula_unit": 2.0, "magnetisation_T": 0.18, "site_moments_μB": {"Pt": 0.57, "O": 0.19}, "spin_polarisation_at_fermi_level_percent": -100, "whole_band_gap_of_the_insulating_spin_eV": 1.63, "with_spin_orbit": {"sizes_of_spin_moments_μB": {"Pt": 0.48, "O": 0.16}, "net_spin_moment_μB_per_formula_unit": 1.68}, "without_it_on_the_same_k_points": {"sizes_of_spin_moments_μB": {"Pt": 0.57, "O": 0.19}, "net_spin_moment_μB_per_formula_unit": 2.0}, "list_of_orders": [{"order": "parallel spins", "energy_meV_per_magnetic_atom": 0}, {"order": "spins opposed in 1/4 of the Pt–Pt pairs at 5.73 Å", "energy_meV_per_magnetic_atom": 13.5}, {"order": "spins opposed in half of the Pt–Pt pairs at 5.73 Å", "energy_meV_per_magnetic_atom": 32}, {"order": "spins opposed in 2/3 of the Pt–Pt pairs at 5.73 Å", "energy_meV_per_magnetic_atom": 66}]}, "structure": {"cell": {"a": 8.1}, "sites": [["Ba", "8c", 0.25, 0.25, 0.25], ["Zn", "4a", 0, 0, 0], ["Pt", "4b", 0.5, 0.5, 0.5], ["O", "24e", 0.2575, 0, 0]], "relaxed_in": "r²SCAN", "starting_structure": "a calculated one from the Alexandria database"}, "ground_state": {"method": "r²SCAN", "program": "dft", "energy_above_hull_meV_per_atom": 27}, "notes_on_the_results": {"notes": ["By their coarse meshes of k-points, the list's energies can be several meV off.", "The polarisation is averaged over about 0.1 eV, and is negative since it favours the minority spin.", "This is the lowest state found from nine collinear starts. The list's distances and energies, per Pt, are from rougher runs with fewer k-points, on the structure relaxed from parallel spins. With the two compared states relaxed and with the full k-points, the best other state of short period (spins opposed in half of the pairs at 5.73 Å) lies 38 meV per Pt higher. An order that turns over less often, as with two layers up and two down, or unevenly, as with one spin in four, lies closer to parallel spins, at +19.0 meV per Pt with the full k-points, but isn't counted as the best other state. The list leaves out the state without moments, which lies at +182.", "It is a half-metal, with its gap in the majority spin.", "By the formula's charges, its Pt has four 5d electrons, and in an octahedron spin–orbit coupling usually leaves such an ion with no moment (J = 0). So the real crystal may well have no moments on Pt, and no order of them. In our tests K₂OsBr₆ and Ba₂YIrO₆ kept their moments even with the coupling, though both are really non-magnetic (Warzanowski et al., doi:10.1103/PhysRevB.108.125120, 2023; and Hammerath et al., arXiv:1707.06027, 2017)."]}}